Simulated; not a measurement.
{"formula": "LiF", "space_group": "Fm-3m", "property": "the electronic and static permittivities, Born charges and optical vibrations at Γ", "method": {"name": "the dielectric response, starting from the crystal as relaxed in B3LYP", "program": "our DFT code", "run_in": "B3LYP", "as_run": ["Our DFT code calculated the response to a field and the vibrations at Γ by perturbation theory in B3LYP, for the relaxed crystal."], "by_quantity": ["birefringence: B3LYP, of the electrons alone, at long wavelengths; in size", "refractive index: B3LYP, of the electrons alone, at long wavelengths"], "in_general": "Perturbation theory gives the electronic permittivity and, except in most magnets, the Born charges. Where it can't take the ground state's functional, another stands in. Harmonic vibrations give the ions' part. Against measurements, r²SCAN's electronic permittivity was typically 5% off (HSE06's 2%), at worst 31% high or 66% low, and the top frequency 3%. Across 120 crystals, r²SCAN's static permittivity was typically 4% off below 20, and 21% above. Our DFT code gives the electrons' response and force constants. A repeat uses VASP. Our own scripts take slopes where runs give only forces or Berry phases, impose symmetry and sum rules, find the modes, and apply Gonze and Lee's formulas."}, "notes": ["Our DFT code calculated the response to a field and the vibrations at Γ by perturbation theory in B3LYP, for the relaxed crystal."], "values": {"electronic_permittivity": 1.96, "static_permittivity": 11.0, "refractive_index": 1.398, "birefringence": 0, "lowest_optical_vibration_at_Γ_in_cm⁻¹": 270, "highest_vibration_at_Γ_without_the_longitudinal_shift_in_cm⁻¹": 270, "highest_vibration_at_Γ_with_the_longitudinal_shift_in_cm⁻¹": 641}, "structure": {"cell": {"a": 4.023}, "sites": [["Li", "4a", 0, 0, 0], ["F", "4b", 0.5, 0.5, 0.5]], "relaxed_in": "B3LYP", "starting_structure": "a measured one from the Crystallography Open Database"}, "notes_on_the_results": {"notes": ["Electronic permittivity ε∞, with the ions held: 1.96. Well below the gap and above the vibrations, the mean gives a refractive index of 1.398.", "Born charges in e, as means over directions: Li +1.05, F −1.05.", "Static permittivity, with the ions free and the cell held: 11.0. The ions' part comes from the vibration at 270 cm⁻¹, whose kinetic energy is 73% Li and 27% F.", "Optical vibrations at Γ, without the longitudinal shift, in cm⁻¹: 270* (×3). Those marked * are infrared-active. With the field that a long polar wave brings, the highest frequency in any direction is 641 cm⁻¹."]}, "run_times": {"this_calculation": ["Our DFT code, B3LYP DFPT Γ-point phonons with their ground state (2 atoms, 8×8×8 k-mesh): 15 s on 16 vCPUs (Intel Xeon).", "Our DFT code, B3LYP single point (2 atoms, 5×5×5 k-mesh): 2 s on 16 vCPUs (Intel Xeon).", "Our DFT code, B3LYP DFPT permittivity and Born charges with their ground state (2 atoms, 5×5×5 k-mesh): 6 s on 16 vCPUs (Intel Xeon).", "Together these used 6.1 vCPU-minutes."]}}